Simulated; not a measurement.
{"step": "MoO2Br2* + Si* → MoO2Br* + SiBr*", "covered_by": "Si*, 6 in the cell, or 5.4 a nm²", "face": "Mo(321)", "about": "Part of a network of reactions for the thermal atomic layer deposition of Mo on itself. The slab was cut from the crystal at rev-vdW-DF2's lattice (a = 3.149 Å), and is 8.2 Å thick, with its lowest 45% of atoms held. It has narrow (110) terraces, between close-packed steps. In rev-vdW-DF2's tests of this slab with Cl, CO and an adatom, a finer k-mesh than the energies' moved an energy of adsorption by up to 0.02 eV (0.9%), a wider cell (where the site was the same) by 0.010 eV (0.5%), and more held layers by 0.007 eV (0.4%), where the percentages are of those energies' mean size.", "method": "Plane-wave PAW DFT in our DFT code. rev-vdW-DF2 made the structures and vibrations, from starts that learned potentials proposed, and r²SCAN+rVV10, optB88-vdW and RPBE are single points on those structures. optB88-vdW is close kin to rev-vdW-DF2, so their agreement shows little. RPBE has no dispersion, so it binds large fragments too weakly, to the slab and to each other. A star marks what is adsorbed. Energies are electronic, with no zero-point energy unless they say so. PET-MAD ran with D3 dispersion. The slab is Mo66, with its lowest 30 atoms held, in a cell of 1.11 nm² by 25 Å, with a dipole correction. Its k-mesh is 2×2 shifted for structures and 3×3 for energies, which are extrapolated from a Gaussian smearing of 0.2 eV. Each energy had a search for lower electronic states. rev-vdW-DF2's also tested for a magnet, and the other methods have spin only where it found one. In a bond or a structure the slab's atoms are marked (s) and the layer's (l), and z is from the slab's highest atom under the layer alone. Atoms count as bonded within 1.22 times the sum of their covalent radii plus 0.1 Å, and hollows of different stacking aren't told apart. Wavenumbers are with the slab held still, so by the reduced mass the stretch of a bond to one of its atoms is too low, by up to about half where that atom is much the lighter. The layer is held still too, so the stretch of a heavy atom's bond to one of its light atoms can be several times too low. The layer serves as the surface. Its atoms stay near their places in the lowest arrangement found in which all touch the slab, and none of the slab's moves by over about 1.8 Å. Each energy is taken against that layer alone. Whatever the equation names is added to the whole layer. Whether such a layer would form, or last at a process's temperature, isn't tested here. Each reactant and product is at its lowest found, in a cell of its own with the whole layer.", "the_layer_alone_in_rev-vdW-DF2": {"copies_by_their_bonds": {"Si to 6 Mo": 6}, "contacts_of_bonding_length_between_copies": {"Si–Si": 6}}, "search": "The learned potential PET-MAD began 18 scans and 40 guesses with the bonds half made, and refined the lowest. DFT tried 1 of its lowest paths, and a lower one may exist. Moves between sites are taken to be faster than the step.", "known_errors": ["Against 15 barriers of small molecules on Ru, Rh, Ir and NiAl, derived from measurements (three are those of functionals that match molecular beams, one of them RPBE), the mean absolute error was 0.41 eV (46% of the mean size) in rev-vdW-DF2, 0.50 (55%) in r²SCAN+rVV10, 0.35 (39%) in optB88-vdW and 0.16 (18%) in RPBE. On average rev-vdW-DF2 put the 7 from the gas 0.56 eV (77%) too low, the 5 splittings on the surface 0.29 eV (31%) too low and the 3 recombinations 0.28 eV (22%) too high. In rev-vdW-DF2, 29 differences between them of over 0.2 eV (0.87 on average) were 58% off, and 86% had the right sign. So rev-vdW-DF2 missed our pass mark (0.2 eV and 25%, with differences under 50% off and 85% right in sign). RPBE met it. Trends between faces are barely tested. No measured case had a halogen, a precursor or a large ligand, or was on Mo or a silicide.", "In all 26 whole reactions that were checked against tabulated enthalpies (of metal halides, carbonyls and RuO₄), all four methods put the way from the gaseous precursor to the film too far uphill, by a mean 1.6 to 1.9 eV a molecule (47% to 57% of the mean size). Their spread doesn't show this error, and how it's shared among the steps is unknown.", "That check is of clean faces. Among spectators only two values were checked, water's binding among O on Ru and CO's barrier to burning among O on Rh (with 0.44 of a layer, against the measured 0.5), and the mean absolute error was 0.18 eV (20% of the mean size) in rev-vdW-DF2, 0.33 (37%) in r²SCAN+rVV10, 0.18 (21%) in optB88-vdW and 0.27 (30%) in RPBE. These are too few for a pass.", "A lower arrangement may exist. A fragment that is no step's reactant has seldom had such a start.", "Of 161 random states and tops on covered faces, a search twice as long from another seed found one lower by over 0.1 eV for 29 (18%), by 1.12 eV at most, and only a higher one for 25. It found one for 1 of the 2 that had none.", "In 14 random cases with no spin in the narrower cells, VASP's r²SCAN+rVV10 gave the saddles' heights over their two ends within 0.008 eV of this program's on average (1.0% of their mean size), and 0.04 eV at worst."], "outcome": "The top is a saddle that was converged on DFT's forces, with a negative curvature along its mode. DFT relaxations from its two sides gave the structures before and after it. Those could stop at 0.05 eV/Å, so either may be a shelf and no true minimum.", "top_above_the_reactants_eV": {"covered": {"rev-vdW-DF2": 0.7, "r²SCAN+rVV10": 0.78, "optB88-vdW": 0.71, "RPBE": 0.61, "range": "0.17 eV, 24% of their mean size (0.08 eV without RPBE)"}}, "rates": {"about": "By transition-state theory, at kT/h over the highest in free energy of the top and the two sides, with no tunnelling, diffusion or count of equivalent paths. Where two fragments meet, a constant is per site, and is to be multiplied by both coverages. The adsorbate's atoms vibrate harmonically on a rigid slab, with imaginary modes and those under 50 cm⁻¹ raised to that, which understates the entropy of what is loosely bound. They leave out the layer's own vibrations and the entropy of its arrangements. The products apart have no energy here, so no rise to them is counted.", "°C": [200, 300, 400], "forward": {"rev-vdW-DF2_zero_point_change_to_the_top_eV": -0.01, "rev-vdW-DF2_prefactor_over_the_top_at_300_°C_per_s": "6.6e+12", "log10_rate_constant_per_s": {"rev-vdW-DF2": [5.4, 6.7, 7.7], "r²SCAN+rVV10": [4.6, 6.1, 7.1], "optB88-vdW": [5.4, 6.7, 7.6], "RPBE": [6.4, 7.5, 8.3], "range": [1.8, 1.4, 1.2], "range_without_RPBE": [0.8, 0.6, 0.6]}}}, "in_rev-vdW-DF2": {"apart": {"MoO2Br2*": "Mo to 4 Mo and 1 Si; Br to 1 Mo; Br to 2 Mo; O to 2 Mo and 1 Si; O to 1 Si", "Si*": "Si to 4 Mo and 1 Si"}, "along_the_path": {"before": {"eV_against_the_top_on_the_structures_mesh": -0.67, "parting_Mo1–Br3_Å": 2.49, "forming_Br3–Si6_Å": 3.96, "bonded": "Mo to 3 Mo and 1 Si; O to 3 Mo (×2); Si to 4 Mo and 1 Si"}, "top": {"eV_against_the_top_on_the_structures_mesh": 0.0, "parting_Mo1–Br3_Å": 3.06, "forming_Br3–Si6_Å": 2.54, "bonded": "Mo to 3 Mo and 1 Si; O to 3 Mo (×2); Si to 4 Mo"}, "after": {"eV_against_the_top_on_the_structures_mesh": -0.44, "parting_Mo1–Br3_Å": 4.94, "forming_Br3–Si6_Å": 2.25, "bonded": "Mo to 3 Mo and 1 Si; O to 3 Mo (×2); Si to 4 Mo and 1 Si"}}, "at_the_top": {"bonds_to_the_slab_Å": {"Mo1–Si(l)": [2.42], "Mo1–Mo(s)": [2.8, 2.98, 3.09], "O4–Mo(s)": [2.11, 2.18, 2.23], "O5–Mo(s)": [2.05, 2.06, 2.16], "Si6–Mo(s)": [2.5, 2.5, 2.74, 3.04]}, "own_bonds_Å": {"Mo1–Br2": 2.43, "Mo1–Br3": 3.06, "Mo1–O4": 1.99, "Mo1–O5": 2.0, "Br3–Si6": 2.54}, "bader_charge_e": -1.94, "bader_charges_e": {"Mo1": 1.14, "Br2": -0.43, "Br3": -0.49, "O4": -1.11, "O5": -1.13, "Si6": 0.08}, "work_function_eV": {"the_layer_alone": 4.76, "with_it": 5.09}, "wavenumbers_cm-1": "72i 38 45 50 101 107 117 145 188 228 256 278 299 334 339 481 510 589", "structure_Å": "Mo1 0.00 0.00 1.90; Br2 -1.32 -0.07 3.94; Br3 1.98 -1.89 3.27; O4 -0.23 1.85 1.20; O5 1.78 0.01 0.99; Si6 3.68 -2.54 1.49; Mo(s) -1.33 1.11 -0.53; Mo(s) 0.70 -0.81 -0.68; Mo(s) 1.68 1.83 0.05; Si(l) -1.52 -1.51 0.76; Mo(s) -0.35 3.62 0.07; Mo(s) 3.61 -0.20 0.06; Mo(s) 2.62 -2.67 -0.78; Mo(s) 4.66 -4.48 -0.64; Mo(s) 5.67 -1.98 0.09"}}, "notes": ["The equation's Si* is a further atom on the whole layer, which is often bound more weakly than the layer's own, and its coverage isn't the layer's. Handing the same piece to the layer's own atoms is another step, the plain splitting."], "doubts": ["Some of these results are doubtful; see the notes after them."], "notes_on_the_results": {"doubts": ["On PET-MAD 41 of 112 starts of MoO2Br2* broke up, so it may split as it lands. Its state is only the lowest that stayed whole.", "In rev-vdW-DF2 1 of 5 starts of MoO2Br2* on the clean face didn't stay as they were. The lowest of those became MoO2Br* + Br*, 0.12 eV below the given state, which may be short-lived.", "On PET-MAD 83 of 112 starts of MoO2Br2* on the clean face broke up, so it may split as it lands. Its state is only the lowest that stayed whole."]}, "run_times": ["a search for a fragment's layers with the learned potential PET-MAD (92 atoms): 1,812 s on 16 vCPUs (AMD EPYC).", "anneals by molecular dynamics, and relaxations with a learned potential, and not DFT (72 atoms): 118 s on one shared H100.", "relaxations with a learned potential, and not DFT (72 atoms): 1 s on one shared H100.", "rev-vdW-DF2 relaxation of a slab in our DFT code, 2 runs (72 atoms): 75 to 80 s each on 16 vCPUs (AMD EPYC, Intel Xeon).", "rev-vdW-DF2 single point on a slab in our DFT code, with a search for lower electronic states, 3 runs (72 to 78 atoms): 23 to 520 s each on 16 vCPUs (AMD EPYC, Intel Xeon).", "a search for a fragment's poses with the learned potential PET-MAD (77 atoms): 706 s on 16 vCPUs (Intel Xeon).", "a search for a step's saddles with the learned potential PET-MAD (78 atoms): 1,672 s on 16 vCPUs (Intel Xeon).", "rev-vdW-DF2 search for a saddle and its ends in our DFT code, with the learned potential PET-MAD choosing the steps (78 atoms): 426 s on 16 vCPUs (AMD EPYC).", "r²SCAN+rVV10 single point on a slab in our DFT code, with a search for lower electronic states, 2 runs (72 to 78 atoms): 201 to 229 s each on 16 vCPUs (AMD EPYC).", "optB88-vdW single point on a slab in our DFT code, with a search for lower electronic states, 2 runs (72 to 78 atoms): 59 to 127 s each on 16 vCPUs (Intel Xeon).", "RPBE single point on a slab in our DFT code, with a search for lower electronic states, 2 runs (72 to 78 atoms): 47 to 57 s each on 16 vCPUs (AMD EPYC).", "rev-vdW-DF2 force constants of an adsorbate by finite differences in our DFT code (78 atoms): 515 s on 16 vCPUs (AMD EPYC)."]}